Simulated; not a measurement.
{"formula": "SrReN3", "space_group": "C2/c", "property": "spin–orbit splittings at the band edges", "method": {"name": "r²SCAN with spin–orbit coupling", "program": "dft", "known_error": "In our tests on 11 semiconductors with no atom heavier than tellurium, r²SCAN's split-off energies were typically 5% under the measured ones (in Carrier and Wei, arXiv:cond-mat/0403409), while its gaps are usually too narrow, and its spin splittings have had only one test against measurement (Sakano et al., arXiv:1205.3005)."}, "notes": ["The bands, and so the gap, were made self-consistent with spin–orbit coupling, with no atom moved.", "The crystal has an inversion, which with time reversal keeps every level twofold, so no band's spins are split.", "Coordinates of k are in the reciprocal axes of the conventional cell.", "The remaining notes are on the crystal's structure and ground state.", "The gap in r²SCAN is typically 20 to 30% too narrow, by our tests."], "structure": {"cell": {"a": 10.963, "b": 10.417, "c": 6.166, "beta": 106.34}, "sites": [["Sr", "4e", 0, 0.0921, 0.25], ["Sr", "4e", 0, 0.6829, 0.25], ["Re", "8f", 0.2103, 0.4136, 0.2527], ["N", "8f", 0.1242, 0.1085, 0.6663], ["N", "8f", 0.1372, 0.2679, 0.1664], ["N", "8f", 0.1547, 0.48, 0.4964]], "relaxed_in": "r²SCAN", "starting_structure": "a calculated one from the Materials Project"}, "values": {"r²SCAN_gap_without_the_coupling_eV": 2.33, "r²SCAN_gap_with_the_coupling_eV": 2.29, "valence_top_at": "near k = (0.92, 0, 0.17)", "conduction_bottom_at": "near k = (0.54, 0, −0.1)", "valence_spin_splitting_meV": 0, "valence_spin_splitting_coefficient_α_eV_Å": 0, "conduction_spin_splitting_meV": 0, "conduction_spin_splitting_coefficient_α_eV_Å": 0}, "ground_state": {"method": "r²SCAN", "program": "dft", "energy_above_hull_meV_per_atom": 0, "magnetic_order": "none"}, "notes_on_the_results": {"notes": ["Without the coupling, neither edge is a threefold level that lies clear of the other bands, so no split-off energy is given."]}, "run_times": {"this_property": ["r²SCAN+SOC single point with band energies (20 atoms, 36 k-points, with a search for the band edges over many further k-points): 29 s on 16 vCPUs (Intel Xeon)."]}}